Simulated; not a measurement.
{"formula": "Sc2Ag4Zn3", "space_group": "Fmmm", "property": "electric field gradients and quadrupole couplings", "method": {"name": "r²SCAN", "program": "dft", "known_error": "In our tests on 74 crystals, 83 quadrupole couplings of various elements lay typically 10% from the measured ones, and within 25% four times in five, though small ones can be far off."}, "notes": ["The gradients are for atoms at rest. Vzz is the tensor's principal value of largest size. A coupling is the size of eQVzz/h, for the isotope's tabulated quadrupole moment Q (Stone, IAEA, INDC(NDS)-0833, 2021). A site's number counts its element's sites in the structure's order."], "caution": "Some of these results are doubtful; see the notes after them.", "values": {"sites": {"Sc": {"Vzz_1e21_V_per_m2": 1.27, "asymmetry": 0.34, "Vzz_axis": "along b (towards a neighbouring Ag)", "isotope": "45Sc", "quadrupole_coupling_size_MHz": 6.74, "highest_NQR_line_MHz": 1.43}, "Ag": {"Vzz_1e21_V_per_m2": -4.07, "asymmetry": 0.76}, "Zn1": {"Vzz_1e21_V_per_m2": -1.91, "asymmetry": 0.48, "isotope": "67Zn", "quadrupole_coupling_size_MHz": 5.62, "highest_NQR_line_MHz": 1.62}, "Zn2": {"Vzz_1e21_V_per_m2": -2.65, "asymmetry": 0.44, "isotope": "67Zn", "quadrupole_coupling_size_MHz": 7.82, "highest_NQR_line_MHz": 2.27}}}, "structure": {"cell": {"a": 5.018, "b": 9.054, "c": 13.465}, "sites": [["Sc", "8i", 0, 0, 0.3746], ["Ag", "16m", 0, 0.1565, 0.1738], ["Zn", "4a", 0, 0, 0], ["Zn", "8e", 0.25, 0.25, 0]], "relaxed_in": "r²SCAN", "starting_structure": "a guess, made by putting other elements into another crystal's structure, and relaxing or resizing it with learned potentials"}, "ground_state": {"method": "r²SCAN", "program": "dft", "energy_above_hull_meV_per_atom": 0, "magnetic_order": "none"}, "notes_on_the_results": {"notes": ["At Ag, Zn1 and Zn2, a coarser mesh of k-points may change the gradient by up to a quarter, or by 0.04 × 10²¹ V/m² where it is small."]}, "run_times": {"this_property": ["r²SCAN single point with electric field gradients, 2 runs (9 atoms): 16 s (1,372 k-points) and 27 s (2,592 k-points) on 16 vCPUs (AMD EPYC)."]}}